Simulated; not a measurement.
{"material": "amorphous SiO₂/largely crystalline HfO₂ with an oxide layer of 75% In and 25% Ta", "family": "dipole layers between amorphous silica and largely crystalline hafnia", "design": {"dopant": "Ta", "codopant": "In", "share": 75}, "added_cations_1e14_per_cm2": {"In": 5.44, "Ta": 1.81}, "method": "Learned potentials made this structure. NEP89 quenched the two films, and PET-MAD relaxed them, and then, with every mass set to 25 u, melted the middle of the stack at 5000 K, held it at 3200 K for 4.5 ps, cooled it to 1400 K in 9 ps and then to 100 K, and relaxed it. r²SCAN at 500 eV (PAW, Γ point, dipole correction) then relaxed it for up to 12 steps, towards 0.12 eV/Å. Atoms tagged 0 stayed where the potentials put them, and those tagged 2 moved as one body. The undoped stacks' and crystalline oxides' values were calculated beforehand in the DFT code, with the same PAW files. A threshold shift is the vacuum step of a blank, which is the same stack with a layer of HfO₂, less this stack's.", "check_against_measurements": "This method missed its check: for six elements, differences between mean shifts were 0.32 V off, where 0.25 was allowed and predicting no change gives 0.44. That supports a large change's direction, and not its size. The other quantities are unchecked. No measured shift was compared for In.", "limits": "There is no silicon channel, gate metal or fixed charge, and the layer was put at the interface by hand. The potentials have no explicit long-range electrostatics. PET-MAD's energies favour large dipoles more than r²SCAN's do, so it probably exaggerates differences between layers. The slab's free faces can set its gap. The melt's height is fixed by an assumed volume for each oxide, which the added thickness mostly repeats.", "note": "This is one small glass. Its step scatters from glass to glass by 0.6 to 1.2 V, depending on the layer, so only the mean of many is a prediction. A state's shares are as the DFT code divides it among the atoms, and another division would give other shares.", "zero_of_the_shifts": "The blank only adds HfO₂ to HfO₂, which should shift nothing, yet its vacuum step lies 0.26 ± 0.05 V from that of the stack with no layer, for an unknown cause. So the zero of these shifts is unsure by about that much, and those from the blank were mostly more negative than the measured ones. This layer's mean shift is negative from the blank and positive from the stack with no layer, so the calculation doesn't show which way it moves a threshold.", "threshold_shift_of_all_cells_V": {"mean": -0.159, "standard_error": 0.066, "cells": 127, "mean_from_the_stack_with_no_layer": 0.106}, "r2SCAN": {"vacuum_step_hafnia_less_silica_eV": -1.467, "slab_gap_eV": 3.398, "highest_filled_state_shares": {"O": 0.95, "Si": 0.02, "Hf": 0.02, "In": 0.01, "Ta": 0.0}, "lowest_empty_state_shares": {"O": 0.55, "Si": 0.02, "Hf": 0.07, "In": 0.29, "Ta": 0.07}, "threshold_shift_V": -0.387, "largest_force_left_eV_per_angstrom": 0.091, "dopants": {"In": {"effective_coordination_number": 4.67, "oxygen_bond_angstrom": 2.105, "share_of_its_oxygens_on_Si": 0.44, "share_of_its_oxygens_on_Hf": 0.68}, "Ta": {"effective_coordination_number": 5.74, "oxygen_bond_angstrom": 1.972, "share_of_its_oxygens_on_Si": 0.17, "share_of_its_oxygens_on_Hf": 0.83}}, "Si_O_Si_bridges": 41, "oxygens_on_one_Si": 14, "O_O_bonds": 0}, "structure_from_the_learned_potentials": {"cell_angstrom": [10.5, 10.5, 29.0], "elements": "O O O O O O O O O O Si O O Si O Si O Si Si Si O O Si O Si Si O O O O O O O O O Si Si Si Si O O O O Si Si Si Si O O O O O O Si O Si Si Si O Si Si O O O Si O O O O O O O Hf O O Hf O O O Hf Hf O Hf O Hf Hf Hf Hf O Hf O O Hf O O O Hf Hf Hf O O O O O O O O O O O O Hf Hf O Hf Hf O O O Hf O O Hf O O O O O Hf O O O O O O Hf O O Hf O O O O Hf O In In In O O O O Ta O O O In O O In O In O Ta O O", "tags": "0000001010011001100101110011100000010111111100110101001010111010101111111112112222111122112121221122222111122212112212111111212121221221221122221111111111111111111111", "positions_angstrom": [[5.554, 1.892, 6.178], [6.562, 4.452, 5.67], [10.26, 9.547, 7.615], [0.335, 1.472, 8.734], [4.855, 10.169, 7.542], [3.696, 0.195, 5.202], [4.321, 1.99, 16.335], [0.95, 10.071, 5.288], [2.159, 10.458, 11.7], [6.982, 8.707, 7.643], [5.445, 3.518, 6.472], [2.917, 8.002, 11.026], [4.817, 5.645, 12.35], [2.313, 3.588, 6.106], [0.058, 5.784, 7.881], [3.302, 7.66, 9.427], [7.034, 1.805, 18.072], [0.138, 5.9, 6.266], [1.889, 1.726, 8.338], [2.1, 7.916, 15.017], [4.656, 7.613, 8.447], [2.678, 9.119, 9.014], [0.642, 6.288, 13.139], [8.495, 4.144, 9.247], [2.177, 0.62, 5.662], [10.296, 10.442, 8.944], [3.417, 4.16, 15.047], [3.284, 2.44, 12.409], [5.018, 1.69, 10.631], [8.821, 9.131, 5.585], [3.919, 3.954, 6.014], [5.776, 3.847, 8.062], [0.394, 7.495, 5.916], [2.238, 0.575, 7.27], [6.264, 9.827, 5.402], [5.604, 0.225, 11.149], [7.304, 8.705, 6.03], [3.562, 2.393, 10.806], [9.715, 5.253, 9.201], [9.831, 6.601, 12.303], [8.837, 0.197, 9.611], [6.286, 5.018, 10.311], [4.894, 10.209, 12.485], [1.98, 5.122, 10.404], [7.601, 5.665, 6.112], [6.919, 4.729, 8.866], [6.338, 5.379, 11.939], [1.781, 5.539, 12.072], [7.612, 5.646, 7.734], [2.557, 6.205, 9.34], [9.173, 5.46, 5.665], [6.367, 6.064, 14.87], [2.057, 3.175, 7.653], [10.387, 9.056, 6.072], [0.498, 9.523, 10.094], [5.102, 0.3, 6.058], [8.589, 10.387, 11.184], [5.566, 8.991, 8.408], [0.485, 4.644, 10.061], [2.052, 9.377, 10.566], [3.051, 2.674, 15.674], [7.103, 7.134, 5.575], [2.268, 9.541, 15.168], [1.957, 2.213, 5.239], [8.683, 7.2, 11.343], [1.336, 4.87, 5.756], [5.654, 9.6, 9.926], [7.261, 6.717, 11.946], [3.154, 3.988, 10.488], [9.078, 6.594, 9.893], [2.715, 1.609, 9.687], [7.14, 0.521, 11.559], [1.135, 0.591, 16.352], [8.732, 7.52, 16.352], [8.577, 6.87, 20.162], [1.56, 7.148, 22.266], [8.506, 4.396, 19.443], [5.296, 4.318, 19.543], [8.56, 5.783, 23.742], [10.31, 4.483, 23.371], [5.062, 1.899, 22.269], [5.062, 5.78, 23.738], [10.334, 5.475, 19.699], [6.99, 4.328, 13.022], [3.319, 0.097, 19.676], [8.438, 8.015, 18.34], [6.808, 9.732, 23.368], [6.813, 4.487, 23.369], [3.317, 9.011, 18.224], [6.904, 0.349, 19.568], [6.808, 8.26, 21.976], [0.392, 5.32, 14.388], [1.559, 1.898, 22.27], [0.298, 9.652, 17.728], [1.559, 8.588, 23.791], [8.558, 0.53, 23.745], [3.444, 5.34, 19.652], [10.334, 0.291, 19.643], [10.308, 9.734, 23.369], [3.311, 3.009, 21.984], [10.31, 3.01, 21.983], [8.557, 8.589, 23.788], [5.063, 3.34, 23.795], [1.696, 6.814, 19.984], [1.494, 9.564, 19.99], [5.012, 6.834, 20.149], [3.814, 6.339, 17.895], [5.056, 0.53, 23.741], [10.31, 8.259, 21.979], [3.31, 8.261, 21.979], [5.144, 9.602, 19.87], [8.559, 7.148, 22.264], [4.6, 6.014, 16.009], [10.259, 6.893, 18.28], [5.059, 7.148, 22.264], [3.311, 4.483, 23.371], [1.477, 1.723, 20.179], [1.561, 5.779, 23.739], [8.727, 9.58, 19.64], [6.855, 5.497, 19.778], [6.849, 9.334, 18.058], [7.529, 9.673, 14.359], [1.514, 8.165, 18.402], [2.47, 1.059, 18.081], [8.561, 3.34, 23.795], [9.989, 0.779, 15.354], [10.307, 5.731, 21.783], [8.616, 1.55, 20.163], [8.56, 1.897, 22.271], [4.964, 1.555, 19.91], [1.559, 3.337, 23.798], [3.302, 0.482, 21.784], [1.382, 7.377, 16.391], [3.31, 5.732, 21.784], [10.306, 0.481, 21.786], [5.16, 8.123, 18.444], [5.06, 8.588, 23.792], [6.807, 0.482, 21.784], [8.505, 0.764, 14.083], [10.399, 1.667, 18.054], [1.557, 0.529, 23.743], [6.812, 5.732, 21.781], [6.813, 3.01, 21.982], [3.308, 9.735, 23.369], [8.595, 8.782, 11.364], [5.152, 2.742, 18.046], [7.033, 8.006, 15.265], [8.752, 2.964, 17.937], [5.278, 7.895, 16.381], [1.198, 7.714, 13.667], [5.799, 4.221, 16.42], [8.605, 4.383, 16.139], [1.546, 2.901, 18.564], [9.467, 0.579, 12.353], [3.231, 3.741, 18.295], [1.555, 4.309, 19.996], [3.381, 4.446, 13.018], [6.831, 6.739, 18.243], [3.359, 6.923, 14.762], [3.181, 0.244, 13.391], [1.63, 2.758, 16.526], [10.188, 5.918, 16.25], [0.14, 4.285, 17.963], [7.094, 4.155, 15.014], [2.363, 1.522, 14.726], [7.384, 2.327, 14.717]]}, "structure_after_r2SCAN": {"cell_angstrom": [10.5, 10.5, 29.0], "elements": "O O O O O O O O O O Si O O Si O Si O Si Si Si O O Si O Si Si O O O O O O O O O Si Si Si Si O O O O Si Si Si Si O O O O O O Si O Si Si Si O Si Si O O O Si O O O O O O O Hf O O Hf O O O Hf Hf O Hf O Hf Hf Hf Hf O Hf O O Hf O O O Hf Hf Hf O O O O O O O O O O O O Hf Hf O Hf Hf O O O Hf O O Hf O O O O O Hf O O O O O O Hf O O Hf O O O O Hf O In In In O O O O Ta O O O In O O In O In O Ta O O", "tags": "0000001010011001100101110011100000010111111100110101001010111010101111111112112222111122112121221122222111122212112212111111212121221221221122221111111111111111111111", "positions_angstrom": [[5.554, 1.892, 6.178], [6.562, 4.452, 5.67], [10.26, 9.547, 7.615], [0.335, 1.472, 8.734], [4.855, 10.169, 7.542], [3.696, 0.195, 5.202], [4.888, 1.91, 16.173], [0.95, 10.071, 5.288], [2.33, 10.43, 11.608], [6.982, 8.707, 7.643], [5.445, 3.518, 6.472], [2.911, 7.945, 10.936], [5.068, 5.455, 12.526], [2.313, 3.588, 6.106], [0.058, 5.784, 7.881], [3.275, 7.617, 9.339], [7.624, 1.71, 17.898], [0.138, 5.9, 6.266], [1.889, 1.726, 8.338], [2.508, 7.832, 14.865], [4.656, 7.613, 8.447], [2.637, 9.066, 8.924], [0.904, 6.271, 13.025], [8.509, 4.142, 9.242], [2.177, 0.62, 5.662], [10.296, 10.442, 8.944], [3.881, 4.095, 14.971], [3.317, 2.444, 12.324], [5.086, 1.634, 10.62], [8.821, 9.131, 5.585], [3.919, 3.954, 6.014], [5.776, 3.847, 8.062], [0.394, 7.495, 5.916], [2.238, 0.575, 7.27], [6.264, 9.827, 5.402], [5.731, 0.19, 11.116], [7.304, 8.705, 6.03], [3.64, 2.366, 10.739], [9.771, 5.199, 9.204], [9.964, 6.61, 12.428], [8.834, 0.152, 9.584], [6.336, 5.032, 10.32], [5.088, 10.077, 12.439], [2.073, 5.038, 10.256], [7.601, 5.665, 6.112], [6.919, 4.729, 8.866], [6.544, 5.308, 11.951], [1.939, 5.534, 11.889], [7.612, 5.646, 7.734], [2.578, 6.153, 9.193], [9.173, 5.46, 5.665], [6.885, 6.027, 14.728], [2.057, 3.175, 7.653], [10.387, 9.056, 6.072], [0.528, 9.556, 10.102], [5.102, 0.3, 6.058], [8.682, 10.366, 11.173], [5.566, 8.991, 8.408], [0.569, 4.528, 9.984], [2.091, 9.348, 10.494], [3.588, 2.593, 15.582], [7.103, 7.134, 5.575], [2.641, 9.454, 15.047], [1.957, 2.213, 5.239], [8.834, 7.179, 11.398], [1.336, 4.87, 5.756], [5.733, 9.575, 9.906], [7.4, 6.692, 11.945], [3.288, 3.959, 10.347], [9.254, 6.546, 9.974], [2.771, 1.579, 9.643], [7.25, 0.513, 11.537], [1.629, 0.538, 16.261], [9.321, 7.452, 16.181], [9.172, 6.781, 19.995], [2.176, 7.04, 22.094], [9.082, 4.313, 19.25], [5.905, 4.243, 19.351], [9.176, 5.674, 23.57], [10.926, 4.375, 23.199], [5.679, 1.791, 22.097], [5.679, 5.671, 23.566], [10.91, 5.391, 19.542], [7.382, 4.248, 12.894], [3.915, 0.009, 19.499], [9.04, 7.948, 18.169], [7.424, 9.624, 23.196], [7.429, 4.378, 23.197], [3.902, 8.93, 18.061], [7.501, 0.254, 19.383], [7.425, 8.151, 21.804], [0.905, 5.213, 14.235], [2.176, 1.789, 22.098], [0.845, 9.552, 17.604], [2.175, 8.48, 23.619], [9.174, 0.422, 23.574], [4.043, 5.258, 19.476], [10.921, 0.191, 19.494], [10.924, 9.625, 23.197], [3.927, 2.901, 21.813], [10.927, 2.901, 21.811], [9.173, 8.481, 23.616], [5.68, 3.231, 23.624], [2.3, 6.722, 19.819], [2.094, 9.465, 19.83], [5.615, 6.745, 19.969], [4.36, 6.259, 17.712], [5.673, 0.422, 23.569], [10.926, 8.151, 21.807], [3.926, 8.152, 21.807], [5.754, 9.515, 19.682], [9.176, 7.039, 22.092], [5.075, 5.973, 15.78], [10.839, 6.816, 18.143], [5.675, 7.04, 22.092], [3.928, 4.375, 23.199], [2.086, 1.62, 20.022], [2.177, 5.67, 23.568], [9.302, 9.492, 19.491], [7.448, 5.431, 19.598], [7.447, 9.26, 17.854], [8.019, 9.651, 14.31], [2.111, 8.075, 18.258], [3.031, 0.966, 17.918], [9.177, 3.232, 23.624], [10.474, 0.801, 15.28], [10.924, 5.622, 21.612], [9.22, 1.459, 19.992], [9.176, 1.788, 22.099], [5.558, 1.467, 19.733], [2.176, 3.229, 23.627], [3.919, 0.373, 21.613], [1.888, 7.251, 16.257], [3.926, 5.624, 21.613], [10.922, 0.373, 21.614], [5.748, 8.042, 18.255], [5.676, 8.479, 23.62], [7.424, 0.373, 21.613], [8.948, 0.76, 14.064], [10.975, 1.587, 17.928], [2.173, 0.421, 23.571], [7.428, 5.623, 21.609], [7.429, 2.902, 21.81], [3.925, 9.626, 23.197], [8.74, 8.763, 11.4], [5.743, 2.664, 17.87], [7.581, 7.939, 15.154], [9.328, 2.878, 17.733], [5.784, 7.831, 16.205], [1.52, 7.665, 13.569], [6.283, 4.193, 16.267], [9.13, 4.309, 15.975], [2.126, 2.832, 18.438], [9.654, 0.612, 12.229], [3.824, 3.636, 18.174], [2.134, 4.228, 19.858], [3.436, 4.414, 12.989], [7.431, 6.678, 18.06], [3.787, 6.892, 14.569], [3.389, 0.128, 13.281], [2.17, 2.714, 16.431], [10.724, 5.798, 16.128], [0.71, 4.209, 17.819], [7.576, 4.119, 14.875], [2.844, 1.441, 14.68], [7.797, 2.276, 14.665]]}, "run_times": ["melt and quench of 2 cells with the learned potential PET-MAD, 64 runs (166 atoms): 2,047 to 6,101 s each on 4 vCPUs (AMD EPYC, Intel Xeon).", "r²SCAN relaxation, 128 runs (166 atoms): 127 to 1,337 s each on 16 vCPUs (AMD EPYC, Intel Xeon).", "HSE06 single point, 4 runs (166 atoms): 655 to 1,292 s each on 16 vCPUs (AMD EPYC, Intel Xeon)."]}